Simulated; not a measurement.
{"formula": "V2AlC", "space_group": "P6_3/mmc", "property": "relaxed structure and ground state", "method": {"name": "r²SCAN0", "program": "dft", "in_general": "The crystal is relaxed with density functional theory in a plane-wave PAW code, using r²SCAN0, a hybrid of r²SCAN with a quarter of exact exchange, with spin. DFT starts from a learned potential's guess (PET-MAD or PET-OMat) where that lies near the starting structure, and from the starting structure too where the guess goes far. A few collinear magnetic orders are tried wherever a moment survives, and the relaxation keeps the starting symmetry unless such an order lowers it. All this is at 0 K, for perfectly ordered crystals, without zero-point energy, spin–orbit coupling, a Hubbard U or long-range dispersion forces. Here r²SCAN relaxes each crystal first and searches its magnetic orders. r²SCAN0 then relaxes it again on a coarser k-mesh, and its energy is corrected to the usual mesh by the change that r²SCAN shows between the two. In HSE06, where we tested it, that leaves an error of about 2 meV per atom in an insulator, and up to 20 in a metal. Where both functionals give a crystal no moments and a gap of over 0.15 eV, and r²SCAN shows that the coarser mesh displaces its structure, that is corrected in the same way."}, "notes": ["r²SCAN0 began from r²SCAN's result, and ran on a coarser k-mesh. Its energy is corrected to the usual mesh by the change that r²SCAN shows between the two, which in a metal leaves it uncertain by 5 to 20 meV per atom."], "values": {"volume_Å3_per_atom": 11.5, "density_g_per_cm3": 5.08, "formation_energy_eV_per_atom": -0.628, "band_gap_eV": 0.0, "magnetic_order": "none"}, "structure": {"cell": {"a": 2.859, "c": 13.004}, "sites": [["V", "4f", "1/3", "2/3", 0.585], ["Al", "2c", "1/3", "2/3", 0.25], ["C", "2a", 0, 0, 0]], "relaxed_in": "r²SCAN0", "starting_structure": "a calculated one from the Materials Project", "before_relaxation": {"space_group": "P6_3/mmc", "cell": {"a": 2.888, "c": 13.105}, "sites": [["V", "4f", "1/3", "2/3", 0.5864], ["Al", "2c", "1/3", "2/3", 0.25], ["C", "2a", 0, 0, 0]]}}, "notes_on_the_results": {"notes": ["Relaxed V₂AlC: space group P6_3/mmc, 8 atoms in the primitive cell, 11.50 Å³ per atom, 5.08 g/cm³", "Neighbours: V has 3 C at 1.99 Å, 3 Al at 2.71 Å and 9 V (3 at 2.76 and 6 at 2.86 Å). Al has 6 V at 2.71 Å and 6 Al at 2.86 Å [anticuboctahedron]. C has 6 V at 1.99 Å [CV₆ octahedron].", "Formation energy: −0.628 eV per atom, from bcc V (space group Im-3m, ferromagnetic in the lowest state that our search found in r²SCAN0, unlike the real metal), fcc Al (space group Fm-3m) and graphite (space group P6_3/mmc).", "Magnetism: no moments. No lower state with moments came from a search in r²SCAN, or from a start with high spins in r²SCAN0.", "r²SCAN had relaxed the crystal to 11.82 Å³ per atom.", "Band gap (r²SCAN0): none, so it is a metal."]}, "run_times": {"this_calculation": ["r²SCAN single point, 13 runs: from 5 s (8 atoms, 162 k-points) to 14 s (16 atoms, 216 k-points, spin-polarised, light settings) on 4 vCPUs, summing to 2.1 min.", "r²SCAN relaxation, 2 runs (8 atoms): 13 s (1,156 k-points, 5 steps) and 20 s (507 k-points, 6 steps) on 4 vCPUs (Intel Xeon).", "r²SCAN0 single point, 3 runs (8 atoms, 162 k-points): from 32 s to 2.9 min (spin-polarised) on 16 vCPUs, summing to 5.8 min.", "r²SCAN0 relaxation (8 atoms, 162 k-points, 4 steps): 1.9 min on 16 vCPUs (AMD EPYC).", "Together these used 2.2 vCPU-hours."]}}